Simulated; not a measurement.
{"capacitor": "A film of tetragonal (P4mm) PbTiO₃ (001), 11 cation planes thick, ending in TiO₂, at the polar bulk's lattice, between O-ended RuO₂(110) electrodes", "model": "It's a periodic stack at 0 K, which starts as one domain with abrupt, coherent interfaces, though the search may move their outermost anions. One slab of the electrode joins the film's top to the next image's bottom, which shorts the capacitor. The cell's area is 75.2 Å², each plane has 5 of the film's cations, and the electrodes are strained onto it. All but three planes at each face of the film move sideways as one, so in its middle the octahedra can't tilt, nor the film polarise in its plane.", "method": "Plane-wave PAW DFT in VASP 6.6.1 at 520 eV, with 2 irreducible k-points, Gaussian smearing of 0.15 eV and no spin. For each face the learned potential PET-MAD proposed structures, from a basin-hopping search of the registry and the outermost atoms' places, at one orientation of the electrode. Where it found several low ones, they were ranked by three DFT steps each, in a film of 9 cation planes whose middle was held as in the bulk. The whole stack's atoms and its third cell vector were then relaxed in r²SCAN+rVV10, with PET-MAD proposing the steps. Every other method is a single point on that structure. A barrier is the distance from the Fermi level to the film's band edge, extrapolated to its outermost cations along the straight line of the electrostatic potential at its middle's atoms, whose slope is the field. In a polar (001) fluorite that line is fitted with a tail from each face, which falls to 31% a plane, so its field is the one that the middle would have without the faces' distortions. r²SCAN+rVV10's edges are those of a crystal that repeats the film's middle, on a Γ-centred mesh and without spin–orbit coupling. Each other method's edges are those, moved by its difference from r²SCAN+rVV10 in the bulk. r²SCAN+rVV10, PBEsol, LDA and RPBE, whose gaps are too small, are each self-consistent in the whole stack, as is TASK, whose gap is wider. The values with HSE06's edges keep r²SCAN+rVV10's potential and Fermi level in the stack. HSE06's shift of the bulk's edges is calculated with the PAW file Pb_d, and everything else with Pb_d_GW. The polarisation is the Berry phase of the crystal that repeats the middle, and the displacement field adds the electrons' response to the film's field, by PBEsol's optical permittivity. A layer's offset is null where it lacks a fifth or more of the bulk's anions. A contact is a pair within 1.2 times the sum of its covalent radii, and isn't a bond where anions lie between two metals.", "known_errors": "These ideal interfaces miss our marks against measured ones, which are rough, oxidised and full of defects. Our 52 barriers with HSE06's edges are a mean of 0.6 eV (28%) off, counting three that we couldn't calculate as wholly wrong, and their changes between electrodes 0.47 eV (94%), with 71% of signs right. In GaN the Fermi level always came out too near the valence band, by up to 1.2 eV. In our own tests, HSE06 in the whole stack differed from its edges alone by a mean of 0.15 eV, and by up to 0.7 (25%). An electrode twice as thick moved two stacks' barriers by up to 0.07 eV (3%), and Quantum ESPRESSO matched VASP's PBEsol barriers to a mean of 0.01 eV (under 1%). The barriers' changes on switching also miss our mark. Eight are a mean of 0.7 eV (130%) from measured ones, which is worse than guessing no change. SrRuO₃'s screening length on BaTiO₃ is 2.1 and 3.4 times two measured ones. An electrode twice as thick moved two stacks' changes by 0.05 eV (14 and 10%). Faces of nearly the same energy can have very different barriers, and the search can miss a lower one. Between HfO₂, Hf₀.₅Zr₀.₅O₂ and ZrO₂ on one electrode, beyond the usual shift between those films, 30% of the barriers differed by over 0.25 eV (14% of their mean), and the worst by 2.5 eV, which can reverse the change on switching. So such a difference may come from the face that was found, and not from the film or electrode.", "numerical_checks": "The relaxation took 11 DFT points, and left a largest force of 0.031 eV/Å. A single point with spin gave no converged result. A finer k-mesh moves PBEsol's barriers by up to 0.002 eV (0.1% of its gap), and the voltage across the film from -0.581 to -0.580 V (by 0%).", "doubts": ["Some of these results are doubtful; see the notes after them."], "the_film's_bulk": {"lattice": "stress-free", "atoms_in_its_cell": 5, "that_cell's_r²SCAN+rVV10_edges_A": [3.879, 3.879, 4.179], "angles_deg": [90.0, 90.0, 90.0], "gaps_eV": {"r²SCAN+rVV10": 2.04, "PBEsol": 1.7, "LDA": 1.64, "RPBE": 1.78, "TASK": 2.55, "HSE06": 2.94}, "the_polar_phase's_r²SCAN+rVV10_polarisation_across_the_film_uC_per_cm2": 91.8, "its_PBEsol_optical_permittivity": 6.77}, "the_electrodes": {"crystal": "rutile RuO₂", "face": "O-ended RuO₂(110)", "r²SCAN+rVV10_bulk_a_b_c_A": [4.474, 4.474, 3.113], "principal_strains_to_fit_the_film_percent": [-1.5, -3.1], "atomic_planes": 9, "atoms_in_its_first_plane": {"O": 4}}, "on_switching": {"about": "The downward state is the upward one inverted. Each polarity has its own lowest interfaces, so these include any change in their bonding or registry, which a real electrode may not follow. The effective screening length is ε₀ times the barrier's change over the displacement field's, and is negative where that bonding outweighs the imperfect screening.", "either_electrode": {"electron_barrier_with_the_polarisation_pointing_away_less_towards_it_eV": {"r²SCAN+rVV10": 0.63, "PBEsol": 0.58, "LDA": 0.58, "RPBE": 0.6, "TASK": 0.74, "the_methods_agree_in_sign": "yes", "PBEsol_on_a_finer_k-mesh": 0.58}, "r²SCAN+rVV10_effective_screening_length_A": 0.039}}, "polarised_upwards": {"outcome": "It stays polar, with 80% of the bulk's polarisation across its middle.", "between_the_outermost_cation_planes_A": 21.34, "barriers_at_the_bottom_and_top_eV": {"HSE06's edges on r²SCAN+rVV10's line-up": {"for_electrons": [2.25, 1.62], "for_holes": [0.63, 1.26]}, "r²SCAN+rVV10": {"for_electrons": [1.73, 1.1], "for_holes": [0.26, 0.89]}, "PBEsol": {"for_electrons": [1.39, 0.81], "for_holes": [0.25, 0.83]}, "LDA": {"for_electrons": [1.34, 0.77], "for_holes": [0.24, 0.82]}, "RPBE": {"for_electrons": [1.48, 0.87], "for_holes": [0.25, 0.85]}, "TASK": {"for_electrons": [2.03, 1.29], "for_holes": [0.46, 1.2]}, "PBEsol_on_a_finer_k-mesh": {"for_electrons": [1.39, 0.81], "for_holes": [0.25, 0.83]}}, "upward_field_in_the_film_MV_per_cm": {"r²SCAN+rVV10": -3.0, "PBEsol": -2.7, "LDA": -2.7, "RPBE": -2.8, "TASK": -3.5}, "r²SCAN+rVV10_in_the_middle": {"upward_polarisation_of_its_structure_at_no_field_uC_per_cm2": 73.1, "upward_displacement_field_uC_per_cm2": 71.3, "strain_across_the_film_percent": -2.3}, "r²SCAN+rVV10_cation_planes_from_the_bottom": {"height_A": [0.0, 2.22, 4.17, 6.31, 8.25, 10.39, 12.33, 14.48, 16.43, 18.78, 21.34], "cations'_offset_above_their_layer's_anions_A": [0.32, 0.44, 0.27, 0.34, 0.27, 0.34, 0.27, 0.35, 0.27, 0.56, 0.38], "that_offset_in_the_bulk_A": [0.34, 0.47, 0.34, 0.47, 0.34, 0.47, 0.34, 0.47, 0.34, 0.47, 0.34], "states_at_the_Fermi_level_per_eV_and_cation": [0.034, 0.0063, 0.001, 0.00036, 5.2e-05, 3.1e-05, 1.1e-05, 3.8e-05, 0.00022, 0.0016, 0.046], "cations'_mean_Bader_charge_e": [2.24, 1.43, 2.29, 1.43, 2.3, 1.43, 2.3, 1.43, 2.28, 1.42, 2.23]}, "r²SCAN+rVV10_interfaces": {"bottom": {"outermost_cations_to_the_electrode's_first_plane_A": 1.94, "that_plane's_buckling_A": 0.26, "outermost_non-metals'_heights_beyond_those_cations_A": {"O": [-0.16, -0.14, -0.12, -0.11, -0.07, 0.27, 0.78, 0.86, 0.94, 0.98]}, "contacts_from_the_film_to_the_electrode": [{"pair": "O–Ru", "per_nm2": 5.3, "shortest_and_mean_A": [1.93, 2.01]}, {"pair": "Ti–O", "per_nm2": 4.0, "shortest_and_mean_A": [2.01, 2.07]}, {"pair": "Ti–Ru", "per_nm2": 13.3, "shortest_and_mean_A": [3.28, 3.44]}], "bonds_between_non-metals": [{"pair": "O–O", "per_nm2": 1.3, "shortest_and_mean_A": [1.47, 1.47]}], "Bader_charge_of_the_electrode's_nearer_half_e_per_nm2": 0.09, "outermost_non-metals'_mean_Bader_charges_e": {"O": -1.02}, "search": "PET-MAD relaxed 192 structures, and DFT tried 4. In J/m² over the chosen one they had 0.03, 0.07, 0.00, 0.14 in r²SCAN+rVV10, roughly, and -0.08, -0.01, 0.00, 0.08 on PET-MAD."}, "top": {"outermost_cations_to_the_electrode's_first_plane_A": 1.52, "that_plane's_buckling_A": 0.17, "outermost_non-metals'_heights_beyond_those_cations_A": {"O": [-1.25, -0.9, -0.76, -0.74, -0.65, -0.54, -0.52, -0.48, 0.93, 1.09]}, "contacts_from_the_film_to_the_electrode": [{"pair": "Ti–O", "per_nm2": 8.0, "shortest_and_mean_A": [1.79, 1.99]}, {"pair": "O–Ru", "per_nm2": 2.7, "shortest_and_mean_A": [2.01, 2.03]}, {"pair": "Ti–Ru", "per_nm2": 14.6, "shortest_and_mean_A": [2.89, 3.4]}], "the_film_is_reconstructed_here": "Its outermost cations lie up to 2.5 Å from the bulk's sites, and its atoms under the outermost cations lie up to 1.5 Å from the bulk's sites.", "Bader_charge_of_the_electrode's_nearer_half_e_per_nm2": -2.47, "outermost_non-metals'_mean_Bader_charges_e": {"O": -1.16}, "search": "PET-MAD relaxed 192 structures, and DFT tried 4. In J/m² over the chosen one they had 0.03, 0.00, 0.02, 0.05 in r²SCAN+rVV10, roughly, and -0.01, 0.00, 0.00, 0.02 on PET-MAD."}}, "r²SCAN+rVV10_structure": {"formula": "Ti30O133Pb25Ru24", "cell_A": [[3.879, 7.757, 0.0], [-7.757, 3.879, 0.0], [-0.269, 0.143, 33.706]], "only_these_atoms_are_printed": "those from 0.7 Å inside the outermost cations' planes to 3.7 Å outside", "atoms_x_y_z_A": "Ru 1.39 8.34 -3.14; Ru -1.55 7.35 -3.12; Ru 0.42 1.55 -3.11; Ru -4.37 6.42 -3.09; O -0.93 5.56 -3.07; O -3.81 4.61 -3.03; O 2.02 6.57 -2.98; O -6.74 3.66 -2.97; O -3.08 2.38 -2.97; Ru -4.90 3.02 -2.96; O -0.13 3.34 -2.93; Ru -1.98 3.96 -2.87; O -2.11 9.15 -2.87; Ru -3.92 9.80 -2.86; Ru 0.90 4.97 -2.85; O -5.02 8.19 -2.82; O -0.07 7.83 -2.10; O -1.12 1.19 -1.94; O -5.84 5.86 -1.89; O -2.86 6.70 -1.84; O 0.66 5.42 -0.98; O -4.93 3.08 -0.94; O -1.90 3.90 -0.86; O -3.83 9.84 -0.78; O -4.04 2.11 -0.27; Ti -2.26 5.69 -0.10; Ti -1.70 1.91 -0.05; Ti -2.05 9.36 0.01; Ti 2.13 5.95 0.03; O 1.83 7.81 0.07; Ti -5.76 6.12 0.11; O -3.99 5.40 0.11; O 0.09 2.04 0.12; O -5.37 7.80 0.14; O -1.82 7.60 0.16; O 0.57 9.32 20.68; O -5.44 7.71 20.80; O -0.83 6.50 20.82; O -2.61 8.67 20.86; Ti -5.93 5.77 20.98; Ti -2.27 5.36 21.16; Ti -0.84 8.27 21.25; Ti -1.74 2.38 21.33; Ti -4.20 8.26 21.97; O -4.31 10.03 22.27; O -2.18 3.94 22.43; O -6.05 5.82 22.80; O -3.12 6.84 22.82; O -1.35 1.37 22.84; O -0.37 8.14 22.97; O -5.27 8.24 23.80; Ru 0.19 1.66 24.19; Ru -4.65 6.42 24.21; Ru 1.16 8.49 24.24; O -2.39 9.26 24.26; Ru -1.76 7.47 24.26; O -6.99 3.76 24.29; O 1.71 6.69 24.29; Ru -4.22 9.95 24.32; O -1.10 5.69 24.34; O -0.35 3.46 24.37; O -4.05 4.67 24.39; O -3.34 2.49 24.41; Ru -2.21 4.07 24.44; Ru -5.17 3.11 24.49; Ru 0.71 5.07 24.51"}}, "notes_on_the_results": {"doubts": ["In this stack, in r²SCAN+rVV10 a band edge at a face is within 0.3 eV of the Fermi level or past it, so carriers may spill into the film and screen it more than they would with the true gap."]}, "run_times": ["r²SCAN+rVV10 relaxation of the film's bulk crystal in VASP (5 atoms): 538 s on 32 vCPUs (AMD EPYC).", "r²SCAN+rVV10, PBEsol, LDA, RPBE, TASK band edges of the film's bulk crystal in VASP (5 atoms): 48 s on 32 vCPUs (AMD EPYC).", "r²SCAN+rVV10, HSE06 band edges of the film's bulk crystal in VASP (5 atoms): 689 s on 32 vCPUs (AMD EPYC).", "r²SCAN+rVV10 Berry phases and PBEsol optical permittivity of the film's bulk crystal in VASP (5 atoms): 880 s on 32 vCPUs (AMD EPYC).", "r²SCAN+rVV10 relaxation of an electrode's bulk crystal in VASP (6 atoms): 665 s on 16 vCPUs (AMD EPYC).", "search for an interface's structure with the learned potential PET-MAD, 2 runs (162 atoms): 908 to 1,079 s each on 32 vCPUs (AMD EPYC, Intel Xeon).", "first relaxation of a capacitor with the learned potential PET-MAD, 8 runs (187 to 212 atoms): 19 to 26 s each on 8 vCPUs (AMD EPYC).", "r²SCAN+rVV10 relaxation of a capacitor in VASP, with steps from PET-MAD, 9 runs (187 to 212 atoms): 3,777 to 10,868 s each on 32 vCPUs (AMD EPYC, Intel Xeon).", "r²SCAN+rVV10 single point of a capacitor in VASP, with Bader charges by critic2 (212 atoms): 2,500 s on 32 vCPUs (AMD EPYC).", "PBEsol, LDA, RPBE single points of a capacitor in VASP (212 atoms): 2,445 s on 32 vCPUs (AMD EPYC).", "PBEsol single point of a capacitor in VASP (212 atoms): 3,437 s on 32 vCPUs (AMD EPYC).", "r²SCAN+rVV10 single point of a capacitor with spin in VASP (212 atoms): 8,141 s on 32 vCPUs (AMD EPYC).", "r²SCAN+rVV10 single point of a capacitor with spin in VASP, with no result as it passed its time limit: 28,804 s on 32 vCPUs (AMD EPYC).", "TASK single point of a capacitor in VASP (212 atoms): 1,556 s on 32 vCPUs (AMD EPYC).", "r²SCAN+rVV10 band edges and Berry phase of a crystal that repeats the film's middle in VASP (5 atoms): 98 s on 32 vCPUs (Intel Xeon)."]}